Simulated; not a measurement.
{"material": "A free film of hexagonal (P-3m1) La2O3 with (0001) faces, 4 layers of cations thick, in a 2×2 cell, at its crystal's own lattice, with 3 × (HCl taken up) on each face of the cell", "series": ["A free film of hexagonal (P-3m1) La2O3 with (0001) faces, 4 layers of cations thick, in a 2×2 cell, at its crystal's own lattice, with both faces ended alike. What changes is the ending."], "method": "Plane-wave PAW DFT in VASP 6.6.1, with static nuclei and a 600 eV cutoff, on a neutral periodic film of La16O24Cl6H6 with 14 Å of vacuum and a dipole correction. It was cut from the crystal's r²SCAN+rVV10 structure (indexed on a cell of 3.927, 3.927 and 6.079 Å at 90.0°, 90.0° and 120.0°), with a face of 7.855 × 7.855 Å at 60.0°. Energies are on a 1×2 k-mesh that is shifted off Γ. Levels are on a 2×2 one with Γ, which can miss a band's edge, and so are HSE06's energies, as differences from r²SCAN+rVV10's. One-shot HSE06 is HSE06's energy and levels on r²SCAN+rVV10's orbitals, without self-consistency. There is no vibrational energy, substrate or electrode. The learned potential PET-MAD, with an electrostatic term of ours, relaxed 892 arrangements of a face on 1 cut of the crystal, with the inside held, and then 96 whole films. With its steps, r²SCAN+rVV10 relaxed 5 structures, and this is the lowest. The others ended +0.03, +0.03, +0.06 and +0.06 eV from it. No larger cell was searched, and no other phase unless the film fell into it. Its cations were cut only as they can be in the face's smallest cell. Every atom was free, with no symmetry. The other functionals' values are single points on that structure and on its crystal's. By our own marks, a film keeps its phase if at most a twentieth of its middle layers' bonds break, as few are new, and as vectors they lie within 0.35 Å of the crystal's on average. A bond that moves by over 1.2 Å counts as broken.", "known_errors": ["We have no measured energy for this sort of ending.", "The crystals' ionisation energies in HSE06, one-shot or self-consistent, against 9 from photoemission on oxides and GaN: 7% off on average (our mark is 10%), and 3 are too large in size; the changes between them are 71% off (mark 50%), and 24 of 27 go the right way. This missed our marks.", "A search with twice the effort, from another seed, found a lower form, by over 0.02 J/m², in 3 of 34 films with an ending or moved ions that keep their phase. The largest gain was 0.09 J/m², or 8% of their mean surface energy.", "The records give the forms so found, but a film with no such start may have missed as much.", "With hydrogen on the faces, the levels depend on which of several nearly tied arrangements is lowest. In 33 of our first 94 watered films with several forms, those within 0.1 eV of each other differed by over 0.5 eV in the vacuum's step, and by up to 1.9 eV, or 30% of an ionisation energy.", "In PBEsol, Quantum ESPRESSO's energies for each area differ from VASP's by 1.1% on average, in 82 of our bare films.", "On average over the 28 of our bare La2O3 films that had both, one-shot HSE06 differs from self-consistent HSE06 by 0.1% in the energy for each area, +0.13 eV (+2.4%) in the ionisation energy and +0.15 eV (+3.5%) in the gap."], "doubts": ["Some of these results are doubtful; see the notes after them."], "thickness_at_the_crystal's_density_nm": 1.22, "r²SCAN+rVV10_phase": "Of the 80 bonds that its middle has as cut, it has broken 6, and it has made 0 new. As vectors they lie 0.35 Å from the crystal's. The coordination there is 6.2. So it has left its phase, as it was cut. Of the compound's crystals that we calculated, each turned and strained to fit, the nearest to its middle is hexagonal (P-3m1), with the atoms a root-mean-square 0.50 Å off. That is no close fit.", "energies": {"about": "The film's energy over that of its crystal and the gases, for the area of its two faces, so it's their mean. The cell takes up 6 HCl, as free molecules at 0 K.", "excess_energy_J_per_m2": {"r²SCAN+rVV10": -1.153, "r²SCAN": -1.163, "PBEsol": -1.074, "LDA": -1.261, "one-shot HSE06": -1.132}, "the_compound's_usual_phase": "hexagonal (P-3m1)", "the_film's_energy_over_that_phase's_crystal_and_the_gases_meV_per_cation": {"r²SCAN+rVV10": -480.6, "r²SCAN": -485.0, "PBEsol": -447.8, "LDA": -525.9, "one-shot HSE06": -472.1}, "coverage": "5.61 × (HCl taken up) per nm²", "energy_of_the_change_from_the_bare_film_eV": {"for": "each (HCl taken up)", "r²SCAN+rVV10": -2.364, "r²SCAN": -2.173, "PBEsol": -2.077, "LDA": -2.477, "one-shot HSE06": -2.062, "methods_agree_on_the_sign": "yes"}}, "r²SCAN+rVV10_stress": {"about": "The film's stress beyond its crystal's, as the mean of its two faces. It's positive where a face would shrink, and x is along the cell's first axis.", "excess_stress_N_per_m": {"xx": -1.4, "yy": -2.27, "xy": 0.0}}, "levels_eV": {"the_top's_vacuum_over_the_bottom's": {"r²SCAN+rVV10": 0.0, "r²SCAN": 0.0, "PBEsol": 0.0, "LDA": 0.0}, "about_the_edges": "Against the vacuum beside each face. The film's own edges are its last filled and first empty levels, wherever in the film they lie.", "the_film's_own_edges": {"r²SCAN+rVV10": {"top": {"ionisation_energy": 6.66, "electron_affinity": 2.84}, "bottom": {"ionisation_energy": 6.66, "electron_affinity": 2.85}, "gap": 3.81}, "one-shot HSE06": {"top": {"ionisation_energy": 7.4, "electron_affinity": 2.43}, "bottom": {"ionisation_energy": 7.4, "electron_affinity": 2.43}, "gap": 4.97}}}, "r²SCAN+rVV10_structure": {"about": "Coordinations are Hoppe's effective ones, with their weighted bond lengths. An anion's charge is Bader's, with its hydrogens'. A face's anions are those down to 1.2 Å under its outer layer of cations.", "space_group_within_0.05_A": "C2/m", "its_cut_leaves_two_like_faces": true, "the_crystal": {"coordination": 6.0, "bond_A": 2.45, "bader_charge_e": 2.08, "anions": ["8 O on 4 cations at 2.38 Å, -1.36 e", "4 O on 6 cations at 2.71 Å, -1.43 e"]}, "layers_of_cations_from_the_top": {"coordination": [6.9, 6.2, 6.2, 6.9], "bond_A": [2.596, 2.442, 2.442, 2.596], "bader_charge_e": [2.11, 2.1, 2.1, 2.11]}, "spacings_between_them_A": [3.229, 3.15, 3.229], "their_changes_from_the_crystal's_percent": [8.3, 1.7, 8.3], "each_face's_anions_and_any_foreign_ones_inside": {"top": ["3 Cl on 3 cations at 2.97 Å, -0.75 e", "3 O on 4 cations at 2.46 Å, -1.35 e", "1 OH on 3 cations at 2.54 Å, -0.74 e"], "bottom": ["3 Cl on 3 cations at 2.97 Å, -0.75 e", "3 O on 4 cations at 2.46 Å, -1.35 e", "1 OH on 3 cations at 2.54 Å, -0.74 e"], "inside": ["4 OH on 4 cations at 2.66 Å, -0.78 e"]}, "cell_A": [[7.855, 0.0, 0.0], [3.927, 6.803, 0.0], [0.0, 0.0, 27.7]], "fractional_positions": {"H": "0.4352 0.6293 0.7480; 0.9414 0.0010 0.6258; 0.5573 0.0009 0.6258; 0.0582 0.9991 0.3741; 0.4422 0.9993 0.3741; 0.5644 0.3707 0.2520", "Cl": "0.4805 0.9700 0.7394; 0.0491 0.9700 0.7394; 0.9929 0.5137 0.7359; 0.0068 0.4863 0.2641; 0.9505 0.0301 0.2606; 0.5190 0.0301 0.2606", "O": "0.4687 0.5622 0.7173; 0.3604 0.3184 0.6566; 0.8208 0.3184 0.6565; 0.7941 0.9114 0.6488; 0.4488 0.6017 0.6141; 0.0666 0.9751 0.6110; 0.4579 0.9751 0.6110; 0.9950 0.5096 0.6092; 0.6662 0.1673 0.5408; 0.1606 0.1784 0.5334; 0.1644 0.6637 0.5308; 0.6715 0.6637 0.5308; 0.8353 0.3363 0.4691; 0.3282 0.3363 0.4691; 0.8390 0.8216 0.4666; 0.3335 0.8326 0.4592; 0.0046 0.4904 0.3907; 0.5417 0.0250 0.3890; 0.9330 0.0250 0.3890; 0.5507 0.3985 0.3859; 0.2057 0.0885 0.3511; 0.1788 0.6816 0.3434; 0.6393 0.6816 0.3433; 0.5310 0.4377 0.2827", "La": "0.6527 0.1942 0.6980; 0.1555 0.1886 0.6677; 0.1730 0.6591 0.6639; 0.6674 0.6591 0.6639; 0.3257 0.3398 0.5602; 0.8343 0.3398 0.5602; 0.8398 0.8200 0.5567; 0.3339 0.8318 0.5503; 0.6657 0.1682 0.4497; 0.1598 0.1800 0.4433; 0.1653 0.6602 0.4397; 0.6739 0.6602 0.4397; 0.3322 0.3410 0.3360; 0.8266 0.3410 0.3360; 0.8441 0.8115 0.3323; 0.3470 0.8059 0.3019"}}, "notes_on_the_results": {"doubts": ["This film has left the phase that it was cut from, so its values are those of the lowest form that was found, and its energy for each area isn't that phase's surface energy. ", "It left that phase in PET-MAD's search, and r²SCAN+rVV10 has no result from a start that had it, so the phase may yet survive in DFT."]}, "run_times": ["a crystal's r²SCAN+rVV10 relaxation in VASP, with steps from PET-MAD (5 atoms): 461 s on 8 vCPUs (AMD EPYC).", "a search of the faces with the learned potential PET-MAD, 5 runs (10 to 52 atoms): 46 to 1,300 s each on 16 vCPUs (Intel Xeon).", "a film's r²SCAN+rVV10 relaxation in VASP, with steps from PET-MAD (10 atoms): 362 s on 8 vCPUs (AMD EPYC).", "a film's r²SCAN+rVV10 relaxation in VASP, with steps from PET-MAD, 5 runs (52 atoms): 744 to 922 s each on 16 vCPUs (AMD EPYC, Intel Xeon).", "relaxations with the learned potential PET-MAD (52 atoms): 57 s on 8 vCPUs (AMD EPYC).", "a film's single points in VASP, in r²SCAN+rVV10, r²SCAN, PBEsol and the LDA, with Bader's charges by critic2 (52 atoms): 1,578 s on 16 vCPUs (AMD EPYC).", "a film's one-shot HSE06 single point in VASP, after one in r²SCAN+rVV10 (52 atoms): 1,220 s on 16 vCPUs (AMD EPYC).", "a crystal's single points in VASP, in r²SCAN+rVV10, r²SCAN, PBEsol and the LDA, with Bader's charges by critic2, 3 runs (5 to 20 atoms): 153 to 705 s each on 8 vCPUs (AMD EPYC).", "a crystal's one-shot HSE06 single point in VASP, after one in r²SCAN+rVV10 (20 atoms): 252 s on 16 vCPUs (AMD EPYC).", "a crystal's one-shot HSE06 single point in VASP, after one in r²SCAN+rVV10, 2 runs (5 atoms): 136 to 155 s each on 8 vCPUs (AMD EPYC).", "a film's single points in VASP, in r²SCAN+rVV10, r²SCAN, PBEsol and the LDA, with Bader's charges by critic2 (10 atoms): 293 s on 8 vCPUs (AMD EPYC).", "a film's one-shot HSE06 single point in VASP, after one in r²SCAN+rVV10 (10 atoms): 175 s on 8 vCPUs (AMD EPYC).", "a film's HSE06 single point in VASP, after one in r²SCAN+rVV10 (10 atoms): 1,427 s on 16 vCPUs (AMD EPYC).", "a crystal's HSE06 single point in VASP, after one in r²SCAN+rVV10 (5 atoms): 2,116 s on 16 vCPUs (AMD EPYC).", "a molecule's r²SCAN+rVV10 relaxation in VASP, and its single points in the other functionals (2 atoms): 239 s on 16 vCPUs (AMD EPYC)."]}